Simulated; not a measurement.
{"formula": "Cs2CrCl6", "space_group": "P6_3mc", "property": "electric field gradients and quadrupole couplings", "method": {"name": "r²SCAN+U+rVV10 (U = 1 eV on Cr)", "program": "dft", "known_error": "In our tests on 74 crystals, none a known magnet or with a U, 83 quadrupole couplings lay typically 10% from the measured ones, but small ones can be far off, and in four salts with nearly degenerate d orbitals Fe's Mössbauer splittings were mostly 1.6 to 3 times too large."}, "notes": ["The gradients are for atoms at rest. Vzz is the tensor's principal value of largest size. A coupling is the size of eQVzz/h, for the isotope's tabulated quadrupole moment Q (Stone, IAEA, INDC(NDS)-0833, 2021). A site's number counts its element's sites in the structure's order.", "The gradients are those of the magnetic state, whose order, uneven filling of the orbitals or slight distortion can give a site a gradient or an asymmetry that the structure's symmetry forbids. Where it makes a site's atoms differ, the largest is given. An NQR line leaves out the hyperfine field of that order, which would split it.", "The remaining notes are on the crystal's structure and ground state.", "In our tests on five chlorides and bromides, the gap in r²SCAN with a U was up to 1.5 eV too narrow.", "r²SCAN+U+rVV10 can choose the wrong magnetic order, or give one to a crystal that really has none."], "caution": "The crystal's structure or ground state is in some doubt; see the notes after the results.", "values": {"sites": {"Cs1": {"Vzz_1e21_V_per_m2": 3.87, "asymmetry": 0.0, "isotope": "133Cs", "quadrupole_coupling_size_MHz": 0.321, "highest_NQR_line_MHz": 0.069}, "Cs2": {"Vzz_1e21_V_per_m2": 1.21, "asymmetry": 0.0, "isotope": "133Cs", "quadrupole_coupling_size_MHz": 0.1, "highest_NQR_line_MHz": 0.021}, "Cr": {"Vzz_1e21_V_per_m2": 8.78, "asymmetry": 0.0, "isotope": "53Cr", "quadrupole_coupling_size_MHz": 31.8, "highest_NQR_line_MHz": 15.9}, "Cl1": {"Vzz_1e21_V_per_m2": 14.0, "asymmetry": 0.29, "Vzz_axis": "towards a neighbouring Cr", "isotope": "35Cl", "quadrupole_coupling_size_MHz": 27.6, "highest_NQR_line_MHz": 14.0}, "Cl2": {"Vzz_1e21_V_per_m2": 14.2, "asymmetry": 0.3, "Vzz_axis": "towards a neighbouring Cr", "isotope": "35Cl", "quadrupole_coupling_size_MHz": 28.1, "highest_NQR_line_MHz": 14.2}}}, "structure": {"cell": {"a": 7.117, "c": 11.541}, "sites": [["Cs", "2a", 0, 0, 0], ["Cs", "2b", "1/3", "2/3", 0.2417], ["Cr", "2b", "1/3", "2/3", 0.8646], ["Cl", "6c", 0.1794, 0.8206, 0.752], ["Cl", "6c", 0.4857, 0.5143, 0.9807]], "relaxed_in": "r²SCAN+U+rVV10 (U = 1 eV on Cr)", "starting_structure": "a calculated one from the Alexandria database"}, "ground_state": {"method": "r²SCAN+U+rVV10", "program": "dft", "energy_above_hull_meV_per_atom": 64, "magnetic_order": "ferromagnetic"}, "notes_on_the_results": {"notes": ["By Löwdin's projections, Cl1's p orbital along the axis of Vzz holds 1.65 electrons, and the two across it 1.85 each on average; Cl2's p orbital along the axis of Vzz holds 1.65 electrons, and the two across it 1.84 each on average. These counts move charge from anions to cations, so they compare only between sites with like neighbours, and to about 0.03 electron. In our tests an imbalance of under 0.2 electron followed the gradient poorly.", "The remaining notes are on the crystal's structure and ground state.", "Another structure of this formula, one built by analogy with a form of Cs₂MnCl₆, in space group Fm-3m, lies 8 meV per atom below the crystal.", "The electrons with a U may settle in several states, and this is the lowest that a search found in this cell."]}, "run_times": {"this_property": ["r²SCAN+U+rVV10 single point with electric field gradients (18 atoms, 108 k-points, spin-polarised): 45 s on 16 vCPUs (Intel Xeon).", "r²SCAN+U+rVV10 single point (18 atoms, 108 k-points, spin-polarised): 59 s on 16 vCPUs (Intel Xeon).", "Together these used 28 vCPU-minutes."]}}